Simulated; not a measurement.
{"formula": "PrNiGe3", "space_group": "Cmmm", "property": "phonon-limited electrical resistivity", "method": {"name": "Harmonic phonons and their coupling to the electrons by linear response in r²SCAN, without spin–orbit coupling, and then the Boltzmann equation, whose result our own script scales to the converged plasma energy", "program": "our DFT code", "known_error": "In our tests it gave 0.35 to 1.6 times the measured resistivities of 37 compounds, and typically 0.85 times, but no crystal in those tests has 4f moments."}, "notes": ["The mesh of phonons stands for a supercell 12 Å wide. The electrons' smearing of 0.4 eV, with which the phonons were calculated, can hide a weak charge-density wave. For the sums over the Fermi surface, the phonons and their coupling were interpolated onto a much denser mesh.", "The resistivity that is given without an axis is the inverse of the conductivity's mean over directions, the mean free path is a mean too, and the plasma energy a root mean square.", "The 4f moments of Pr, which would scatter the carriers too, are left out.", "In our tests on 20 superconductors, λ in r²SCAN was typically 1.5 times the value inferred from experiment.", "The remaining notes are on the crystal's structure and ground state.", "Pr is calculated as trivalent, with its 4f electrons held in the core, so their moment and levels are left out. Its PAW file is pslibrary's, regenerated with an added f projector that was set by agreement with VASP."], "caution": "Some of these results are doubtful; see the notes after them.", "values": {"resistivity_300K_microohm_cm": 32, "resistivity_by_axis_300K_microohm_cm": {"a": 23, "b": 91, "c": 26}, "resistivity_rise_300K_percent_per_K": 0.35, "resistivity_77K_microohm_cm": 6.0, "resistivity_of_8nm_wire_along_best_of_three_axes_300K_microohm_cm": 41, "current_weighted_mean_free_path_300K_nm": 7.6, "drude_lifetime_300K_fs": 9.9, "electronic_thermal_conductivity_by_wiedemann_franz_300K_W_per_m_K": 23, "plasma_energy_eV": 3.9, "plasma_energy_by_axis_eV": {"a": 4.6, "b": 2.4, "c": 4.3}, "root_mean_square_fermi_speed_1e6_m_per_s": 0.66, "states_of_both_spins_at_fermi_level_per_eV_per_atom": 0.26, "electron_phonon_coupling_lambda": 0.43, "transport_electron_phonon_coupling": 0.45, "phonon_energy_below_which_half_of_the_transport_coupling_lies_meV": 12, "phonon_energy_below_which_half_of_the_resistivity_at_77K_lies_meV": 11}, "structure": {"cell": {"a": 4.147, "b": 21.775, "c": 4.191}, "sites": [["Pr", "4i", 0, 0.1682, 0], ["Ni", "4j", 0, 0.3923, 0.5], ["Ge", "4i", 0, 0.4435, 0], ["Ge", "4j", 0, 0.0566, 0.5], ["Ge", "4j", 0, 0.2843, 0.5]], "relaxed_in": "r²SCAN", "starting_structure": "a calculated one from the Materials Project"}, "ground_state": {"method": "r²SCAN", "program": "our DFT code", "energy_above_hull_meV_per_atom": 7, "magnetic_order_without_4f_moments": "none"}, "notes_on_the_results": {"notes": ["In μΩ cm, the resistivity is 1207 times the transport coupling, λ_tr, over the square of the plasma energy in eV, times 0.97 for how fully 300 K excites the phonons, and times 0.93 for the rest: the current favours the states that scatter least, and the bands change within kT of the Fermi level. The rise with temperature and the value at 77 K are by Ziman's formula, which at 77 K lay 10 to 80% above the full Boltzmann equation in our tests.", "The wire is a square one along a, the best of three directions at right angles, whose walls scatter every electron diffusely. Wires in other directions may differ: in our two tests on cubic metals, they gave up to 7% more in NiAl, and about twice as much in ReO₃.", "The mean free path isn't scaled to the converged plasma energy, and its convergence with the mesh for the Fermi surface wasn't checked. With an eighth of the points on the mesh for the Fermi surface, the resistivity comes out 2% lower, and changes by up to 3% along single directions, and the wire's differs by 2%. The full mesh's density of states is within 3% of the converged one. The phonons' own mesh wasn't refined. The phonons were calculated directly at none of the wavevectors that would double the primitive cell, so an instability there could be missed.", "The remaining notes are on the crystal's structure and ground state.", "Learned potentials relaxed some other structures of this formula and put them higher, and DFT didn't calculate them, so one may still be lower."]}, "run_times": {"this_property": ["Our DFT code, r²SCAN single point, 2 runs (10 atoms): 12 s (60 k-points) and 37 s (480 k-points) on 4 vCPUs (Intel Xeon).", "Our DFT code, r²SCAN relaxation (10 atoms, 243 k-points, 3 steps): 5 s on 16 vCPUs (AMD EPYC).", "Our DFT code, r²SCAN DFPT electron–phonon coupling with its ground state, Boltzmann resistivity and Eliashberg equations (10 atoms, 243 k-points, 9-point q-mesh, 4,608-point fine k- and q-mesh): 33 min on 60 vCPUs (AMD EPYC).", "Together these used 33 vCPU-hours."]}}